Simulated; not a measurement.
{"formula": "VCuSb", "space_group": "I4/mmm", "property": "electric field gradients and quadrupole couplings", "method": {"name": "r²SCAN", "program": "dft", "known_error": "In our tests on 74 crystals, none a known magnet or with a U, 83 quadrupole couplings lay typically 10% from the measured ones, but small ones can be far off, and in four salts with nearly degenerate d orbitals Fe's Mössbauer splittings were mostly 1.6 to 3 times too large."}, "notes": ["The gradients are for atoms at rest. Vzz is the tensor's principal value of largest size. A coupling is the size of eQVzz/h, for the isotope's tabulated quadrupole moment Q (Stone, IAEA, INDC(NDS)-0833, 2021).", "Spin–orbit coupling is left out, which can move the gradients at and beside Sb. In our tests it moved some heavy elements' by next to nothing, and Bi's in Bi₂Se₃ by over half.", "The gradients are those of the magnetic state, whose order, uneven filling of the orbitals or slight distortion can give a site a gradient or an asymmetry that the structure's symmetry forbids. Where it makes a site's atoms differ, the largest is given. An NQR line leaves out the hyperfine field of that order, which would split it."], "caution": "Some of these results are doubtful; see the notes after them.", "values": {"sites": {"V": {"Vzz_1e21_V_per_m2": -1.59, "asymmetry": 0.3, "isotope": "51V", "quadrupole_coupling_size_MHz": 2.0, "highest_NQR_line_MHz": 0.424}, "Cu": {"Vzz_1e21_V_per_m2": -0.92, "asymmetry": 0.0, "Vzz_axis": "along c (towards a neighbouring Sb)", "isotope": "63Cu", "quadrupole_coupling_size_MHz": 4.91, "highest_NQR_line_MHz": 2.46}, "Sb": {"Vzz_1e21_V_per_m2": -11.7, "asymmetry": 0.0, "isotope": "121Sb", "quadrupole_coupling_size_MHz": 154, "highest_NQR_line_MHz": 46.2}}}, "structure": {"cell": {"a": 3.923, "c": 13.074}, "sites": [["V", "4c", 0, 0.5, 0], ["Cu", "4e", 0, 0, 0.1401], ["Sb", "4e", 0, 0, 0.3456]], "relaxed_in": "r²SCAN", "starting_structure": "a calculated one from the Alexandria database"}, "ground_state": {"method": "r²SCAN", "program": "dft", "energy_above_hull_meV_per_atom": 55, "magnetic_order": "antiferromagnetic"}, "notes_on_the_results": {"notes": ["By Löwdin's projections, Cu's d orbitals hold 9.71 electrons, and dxy + dx²−y² − (dxz + dyz)/2 − dz² is +0.01, with z along the axis of Vzz. These counts move charge from anions to cations, so they compare only between sites with like neighbours, and to about 0.03 electron. A positive imbalance makes Vzz more positive, but uneven p orbitals, which aren't counted, often outweigh it.", "At V and Sb, a coarser mesh of k-points may change the gradient by up to a quarter, or by 0.04 × 10²¹ V/m² where it is small.", "The remaining notes are on the crystal's structure and ground state.", "Only some starts reach its moments, and DFT often gives such a metal moments that the real one lacks, so this one's may not be real."]}, "run_times": {"this_property": ["r²SCAN single point with electric field gradients, 2 runs (6 atoms, spin-polarised): 44 s (1,944 k-points) and 78 s (3,969 k-points) on 16 vCPUs (Intel Xeon).", "r²SCAN single point (6 atoms, 1,024 k-points, spin-polarised): 36 s on 16 vCPUs (Intel Xeon).", "Together these used 42 vCPU-minutes."]}}